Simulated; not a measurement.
{"formula": "CaBiRuO6", "space_group": "P-31c", "property": "dielectric response", "method": {"name": "r²SCAN finite displacements for the vibrations and the Born charges, by forces and Berry phases, and HSE06 perturbation theory for the electronic permittivity, at 0 K, in its magnetic order and averaged over that order's domains", "program": "dft", "known_error": "In our tests of this method on magnetic insulators in which HSE06 gave a value, most of them with a U, the electronic permittivity was typically 5% from the measured one (12 crystals, whose mean errors reached 10%), and the static one typically 7% (15, many measured at room temperature, whose mean errors reached 21%), but no tested crystal had a moment on a 4d or 5d metal."}, "notes": ["Perturbation theory here doesn't take r²SCAN with spin, so the electronic permittivity is HSE06's, on the same structure.", "The indices and the reflectance, at normal incidence, hold well below the gap and above the vibrations, and the polarisability is by Clausius and Mossotti's relation. A single permittivity is a mean over directions, and the single index and the reflectance follow from the mean electronic permittivity. The principal indices are listed lowest first, and the birefringence is their spread.", "Tensors have x along a and y in the plane of a and b, and a Born tensor is that of the atom at its site's listed position, with a row for each direction of the field.", "The listed frequencies are harmonic, at Γ and transverse, with each degenerate set given once. Stability away from Γ wasn't calculated.", "The values leave out spin–orbit coupling.", "The remaining notes are on the crystal's structure and ground state.", "The magnetic orders were compared without spin–orbit coupling, which is strong on Ru, and can change which is lowest.", "r²SCAN can choose the wrong magnetic order, or give one to a crystal that really has none."], "caution": "Some of these results are doubtful; see the notes after them.", "values": {"static_permittivity": 16.9, "electronic_permittivity": 5.79, "ionic_permittivity": 11.1, "refractive_index": 2.41, "principal_refractive_indices": [1.878, 2.63, 2.63], "birefringence": 0.752, "reflectance_below_the_gap": 0.17, "electronic_polarisability_Å3_per_formula_unit": 18.1, "static_permittivity_tensor": [[20.8, 0, 0], [0, 20.8, 0], [0, 0, 9.02]], "electronic_permittivity_tensor": [[6.92, 0, 0], [0, 6.92, 0], [0, 0, 3.53]], "born_charges_e": [{"site": "Ca", "mean": 2.86, "tensor": [[2.6, -0.23, 0], [0.23, 2.6, 0], [0, 0, 3.38]]}, {"site": "Bi", "mean": 4.75, "tensor": [[6.16, 0, 0], [0, 6.16, 0], [0, 0, 1.92]]}, {"site": "Ru", "mean": 5.55, "tensor": [[6.56, 0, 0], [0, 6.56, 0], [0, 0, 3.54]]}, {"site": "O", "mean": -2.19, "tensor": [[-2.44, -0.88, -0.39], [-1.19, -2.67, -0.77], [-0.13, -0.79, -1.47]]}], "infrared_active_frequencies_cm-1": [96, 167, 173, 183, 195, 243, 264, 317, 435, 452, 454, 527, 551, 582], "permittivity_that_each_adds": [0.05, 0.86, 1.1, 0.34, 0.88, 3.04, 0.18, 0.62, 3.2, 0.0, 0.04, 0.23, 0.5, 0.05], "other_optical_frequencies_cm-1": [65, 74, 106, 209, 247, 250, 267, 297, 320, 327, 440, 442, 463, 507, 512, 533, 586, 653, 654, 656], "highest_polar_longitudinal_frequency_cm-1": 667}, "structure": {"cell": {"a": 5.375, "c": 9.853}, "sites": [["Ca", "2b", 0, 0, 0], ["Bi", "2c", "1/3", "2/3", 0.25], ["Ru", "2d", "2/3", "1/3", 0.25], ["O", "12i", 0.0256, 0.3763, 0.6392]], "relaxed_in": "r²SCAN", "starting_structure": "a calculated one from the Alexandria database"}, "ground_state": {"method": "r²SCAN", "program": "dft", "energy_above_hull_meV_per_atom": 30, "magnetic_order": "antiferromagnetic"}, "notes_on_the_results": {"notes": ["Of the 11.1 that the ions add to the mean permittivity, 3.20 comes from the vibration at 435 cm⁻¹ (kinetic energy 85% O and 15% Ru), 3.04 from that at 243 cm⁻¹ (55% O, 22% Bi, 11% Ru and 11% Ca) and 1.10 from that at 173 cm⁻¹ (60% Ca and 36% O). The lowest vibration that adds 0.1 or more is at 167 cm⁻¹ (52% Ca and 47% O), and adds 0.86. The polar vibrations' mean frequency, weighted by what each adds and taken over inverse squares, is 247 cm⁻¹.", "The lowest optical vibration's kinetic energy is 58% Bi, 23% Ru and 19% O, and the highest one's 81% O and 16% Ru.", "Where the gap without exact exchange is narrow or closed, as it is here, HSE06's electronic permittivity can be far off.", "The structure's symmetry forbids piezoelectricity.", "For comparison, the crystal was relaxed again and calculated wholly in PBEsol, with a U of 3.5 eV on Ru. Its volume there is 0.6% smaller. Its gap on the k-mesh is then 0.85 eV. That gives a mean electronic permittivity of 7.86 and a static one of 18.6, with the lowest vibration at 63 cm⁻¹. That relaxation, and any run in PBEsol with phonons or Berry phases, count in this record's times, but not in its values.", "The remaining notes are on the crystal's structure and ground state.", "A non-collinear magnetic order, of which none was calculated, is likely to be lower.", "Without a U, the gap in r²SCAN of a compound with moments on an open d shell can be several times too narrow."]}, "run_times": {"this_property": ["r²SCAN finite-difference Γ-point phonons with their ground state (36 atoms, 54 k-points, spin-polarised): 16 min on 16 vCPUs (AMD EPYC).", "r²SCAN single point with Berry-phase polarisation, 28 runs (36 atoms, 112 k-points, spin-polarised): 31 s to 2.2 min each on 16 vCPUs (AMD EPYC), summing to 50 min.", "HSE06 single point (36 atoms, 16 k-points, spin-polarised): 69 s on 16 vCPUs (AMD EPYC).", "HSE06 DFPT permittivity and Born charges with their ground state (36 atoms, 16 k-points, further k-points of its own for the field's response, spin-polarised): 12 min on 32 vCPUs (AMD EPYC).", "PBEsol+U single point, 3 runs (36 atoms, spin-polarised): from 11 s (24 k-points) to 26 s (90 k-points) on 16 vCPUs (AMD EPYC), summing to 61 s.", "PBEsol+U relaxation (36 atoms, 54 k-points, spin-polarised, 5 steps): 42 s on 16 vCPUs (Intel Xeon).", "PBEsol+U single point with band energies, 2 runs (36 atoms, 90 k-points, spin-polarised): 37 s (bands at 25 k-points) and 84 s (bands at 95 k-points) on 16 vCPUs (AMD EPYC).", "PBEsol+U DFPT Γ-point phonons, permittivity and Born charges with their ground state (36 atoms, 54 k-points, further k-points of its own for the field's response, spin-polarised): 10 min on 16 vCPUs (AMD EPYC).", "Together these used 28 vCPU-hours."]}}